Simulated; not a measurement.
{"formula": "Cu3Ag", "space_group": "P4/nmm", "property": "optical response and colour of a metal", "method": {"name": "r²SCAN", "program": "dft", "known_error": "In our tests on 21 metals, its reflectance near 633 nm missed the measured one by 4 percentage points in the median, but by 19 to 28 in copper, TiN and AuAl₂, and in an earlier test by 38 in VN."}, "notes": ["The spectrum is that of independent particles, without local fields or spin–orbit coupling. The free electrons' damping isn't calculated, but taken as 0.1 eV. The transitions between bands are smeared by 0.1 eV, and their lifetimes, which would smooth peaks and dips, are left out.", "A reflectance is a flat surface's at normal incidence, and the colour is that of its mirror reflection in daylight. They and ε are means over polarisations. The film is free-standing and has that mean ε, and the sunlight is AM1.5G. The sphere is far smaller than the wavelength, and a value for a range is a mean over photon energy.", "r²SCAN puts the filled d bands of Cu and Ag too high, so any transitions from them begin too low, in a true metal by some tenths of an eV.", "The lowest plasmon is taken as the first energy at which ε₁ rises through zero with an ε₂ under 2, or under 5 if that zero is sharp."], "caution": "The crystal's structure or ground state is in some doubt; see the notes after the results.", "values": {"unscreened_plasma_energy_of_free_electrons_eV": 8.62, "least_unscreened_plasma_energy_over_polarisations_eV": 8.29, "polarisation_of_plasmon_and_onset": "none, as they are those of the mean ε", "lowest_plasmon_eV": null, "interband_onset_eV": null, "reflectance_percent": {"450 nm": 59, "550 nm": 67, "633 nm": 77, "650 nm": 80}, "permittivity_at_633_nm": {"ε1": -11, "ε2": 6.1}, "interband_ε2": {"0.5 eV": 38, "0.75 eV": 8.3, "1 eV": 3.0, "1.25 eV": 1.4, "1.5 eV": 0.87, "2 eV": 5.6, "3 eV": 5.8, "5 eV": 5.6}, "plasmonic_quality_−ε1/ε2_at_633_nm": 1.8, "colour_CIELAB": {"L*": 86, "a*": 3, "b*": 7, "C*": 8}, "sunlight_absorbed_by_an_opaque_piece_percent": 18, "daylight_through_a_10_nm_film_percent": 43, "width_of_hyperbolic_range_eV": 0.0, "absorption_of_a_small_sphere_in_water_um2_per_um3": {"400 to 700 nm": 30, "700 to 1350 nm": 0.9}, "mean_interband_ε2_from_800_to_2500_nm": 6.7}, "structure": {"origin_choice": 2, "cell": {"a": 2.719, "c": 14.004}, "sites": [["Cu", "2c", 0.25, 0.25, 0.0561], ["Cu", "2c", 0.25, 0.25, 0.3312], ["Cu", "2c", 0.25, 0.25, 0.5561], ["Ag", "2c", 0.25, 0.25, 0.8064]], "relaxed_in": "r²SCAN", "starting_structure": "a calculated one from the Open Quantum Materials Database"}, "ground_state": {"method": "r²SCAN", "program": "dft", "energy_above_hull_meV_per_atom": 81, "magnetic_order": "none"}, "notes_on_the_results": {"notes": ["The free electrons' plasma energy is 8.62 eV (8.8 across c and 8.3 along c). The mean ε₁ first rises through zero at 8.32 eV, but with an ε₂ of 2.3 that is too damped to count as a plasmon. With such a loss a zero counts only if its width is under a fifth of its energy, and this one's width is more than that energy. The mean ε has no plasmon up to 21 eV.", "Up to 8 eV, the mean ε₂ of the transitions between bands has local peaks of 6.9 at 2.4 eV and 6.2 at 4.6 eV. It is already over 1 at 0.3 eV, the lowest energy that is looked at, so no onset is given.", "At 633 nm, depending on the polarisation, it reflects 78% across c and 74% along c, a contrast of 4 points.", "Between 0.5 and 5 eV, a small sphere of it in water absorbs with its most prominent peak at 3.80 eV, where its cross-section for each volume is 75 μm² per μm³ and ε is −1.7 + 4.7i for the polarisation that absorbs most. The sphere's plasmon needs ε₁ near −3.5 and a small ε₂.", "The remaining notes are on the crystal's structure and ground state.", "Another structure of this formula, one from OQMD in space group P4/nmm too but with its atoms arranged differently, lies 23 meV per atom below the crystal."]}, "run_times": {"this_property": ["r²SCAN single point with independent-particle optics (8 atoms, 576 k-points, 34 empty bands): 31 min on 4 vCPUs (AMD EPYC)."]}}